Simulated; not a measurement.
{"material": "amorphous SiO₂/largely crystalline HfO₂ with an oxide layer of 75% B and 25% Hg", "family": "dipole layers between amorphous silica and largely crystalline hafnia", "design": {"dopant": "Hg", "codopant": "B", "share": 75}, "added_cations_1e14_per_cm2": {"B": 5.44, "Hg": 1.81}, "method": "Learned potentials made this structure. NEP89 quenched the two films, and PET-MAD relaxed them, and then, with every mass set to 25 u, melted the middle of the stack at 5000 K, held it at 3200 K for 4.5 ps, cooled it to 1400 K in 9 ps and then to 100 K, and relaxed it. r²SCAN at 500 eV (PAW, Γ point, dipole correction) then relaxed it for up to 12 steps, towards 0.12 eV/Å. Atoms tagged 0 stayed where the potentials put them, and those tagged 2 moved as one body. The undoped stacks' and crystalline oxides' values were calculated beforehand in the DFT code, with the same PAW files. A threshold shift is the vacuum step of a blank, which is the same stack with a layer of HfO₂, less this stack's.", "check_against_measurements": "This method missed its check: for six elements, differences between mean shifts were 0.32 V off, where 0.25 was allowed and predicting no change gives 0.44. That supports a large change's direction, and not its size. The other quantities are unchecked. No measured shift was compared for B. No measured shift was compared for Hg.", "limits": "There is no silicon channel, gate metal or fixed charge, and the layer was put at the interface by hand. The potentials have no explicit long-range electrostatics. PET-MAD's energies favour large dipoles more than r²SCAN's do, so it probably exaggerates differences between layers. The slab's free faces can set its gap. The melt's height is fixed by an assumed volume for each oxide, which the added thickness mostly repeats.", "note": "This is one small glass. Its step scatters from glass to glass by 0.6 to 1.2 V, depending on the layer, so only the mean of many is a prediction. A state's shares are as the DFT code divides it among the atoms, and another division would give other shares.", "zero_of_the_shifts": "The blank only adds HfO₂ to HfO₂, which should shift nothing, yet its vacuum step lies 0.26 ± 0.05 V from that of the stack with no layer, for an unknown cause. So the zero of these shifts is unsure by about that much, and those from the blank were mostly more negative than the measured ones.", "threshold_shift_of_all_cells_V": {"mean": -0.563, "standard_error": 0.1, "cells": 96, "mean_from_the_stack_with_no_layer": -0.303}, "r2SCAN": {"vacuum_step_hafnia_less_silica_eV": -2.303, "slab_gap_eV": 3.728, "highest_filled_state_shares": {"O": 0.93, "Si": 0.02, "Hf": 0.01, "B": 0.01, "Hg": 0.03}, "lowest_empty_state_shares": {"O": 0.49, "Si": 0.0, "Hf": 0.15, "B": 0.01, "Hg": 0.34}, "threshold_shift_V": 0.685, "largest_force_left_eV_per_angstrom": 0.071, "dopants": {"B": {"effective_coordination_number": 3.06, "oxygen_bond_angstrom": 1.383, "share_of_its_oxygens_on_Si": 0.39, "share_of_its_oxygens_on_Hf": 0.61}, "Hg": {"effective_coordination_number": 2.08, "oxygen_bond_angstrom": 2.035, "share_of_its_oxygens_on_Si": 0.25, "share_of_its_oxygens_on_Hf": 0.75}}, "Si_O_Si_bridges": 42, "oxygens_on_one_Si": 12, "O_O_bonds": 0}, "structure_from_the_learned_potentials": {"cell_angstrom": [10.5, 10.5, 29.0], "elements": "O O O O O O Si Si O Si Si O Si Si O O O Si O O O O O Si O Si O O O O O O Si O O Si Si Si O Si O O O O Si O O O Si O O Si Si Si O Si O O O Si O Si O O O Si O O O Si O O O Hf O Hf O O Hf O O O O O Hf Hf O O O O O O Hf O Hf O O O O Hf O O O O O O Hf Hf Hf Hf O O Hf O O O Hf Hf O O O Hf O O O Hf Hf Hf O Hf O O O Hf Hf O O Hf O O O O O Hf B O O Hg O O O O O O B O O B B B Hg B O", "tags": "0100101101011100000011111000011001011101100101010000111000100011111111112112211222121222121121121111222111121211222221222121222221211211121121111111111111111111111", "positions_angstrom": [[6.141, 8.973, 7.466], [3.914, 2.361, 11.173], [9.391, 1.949, 9.225], [10.166, 5.298, 6.419], [0.805, 7.675, 10.03], [6.963, 2.756, 8.578], [8.329, 3.206, 9.367], [1.54, 7.786, 13.64], [1.742, 6.793, 5.647], [4.615, 9.0, 10.674], [8.683, 5.002, 7.026], [8.553, 0.236, 11.256], [7.688, 4.987, 14.116], [3.283, 9.876, 13.172], [5.403, 3.307, 6.62], [3.148, 7.397, 7.824], [1.824, 9.548, 8.148], [3.17, 6.574, 6.42], [3.683, 3.306, 8.598], [4.172, 9.455, 9.215], [5.903, 9.844, 11.18], [4.885, 0.149, 18.05], [9.239, 6.194, 11.056], [3.408, 3.512, 10.149], [4.797, 7.398, 10.467], [0.199, 6.823, 6.17], [8.494, 9.266, 6.742], [4.538, 7.1, 5.691], [6.724, 8.22, 5.17], [4.115, 4.885, 10.686], [2.047, 3.364, 12.817], [7.877, 6.436, 6.804], [0.592, 8.653, 8.736], [1.795, 3.49, 10.222], [10.077, 9.801, 9.219], [9.016, 0.408, 9.706], [0.223, 6.815, 11.277], [7.395, 9.718, 11.853], [7.638, 0.006, 8.98], [7.77, 6.627, 11.58], [3.374, 9.362, 11.636], [3.407, 5.007, 6.671], [8.854, 4.558, 8.599], [1.081, 5.492, 11.591], [5.357, 8.448, 6.108], [7.483, 6.251, 13.135], [4.016, 9.436, 6.45], [4.584, 9.393, 13.953], [8.147, 7.855, 5.96], [7.968, 3.675, 6.34], [6.979, 1.038, 6.632], [7.304, 10.127, 7.453], [3.386, 2.439, 12.712], [5.222, 5.9, 10.059], [7.341, 9.927, 13.429], [4.506, 4.257, 7.587], [0.11, 7.644, 7.572], [5.345, 5.358, 8.5], [7.795, 8.212, 11.416], [3.329, 9.028, 7.899], [9.567, 7.525, 5.192], [6.842, 2.643, 6.968], [7.992, 3.432, 10.953], [1.204, 7.214, 15.118], [3.148, 0.98, 13.249], [0.471, 7.328, 16.523], [6.278, 1.901, 14.059], [3.816, 8.326, 16.657], [6.718, 5.815, 10.66], [1.093, 3.9, 11.611], [0.261, 7.689, 12.64], [1.89, 9.35, 13.794], [10.329, 3.557, 23.828], [3.306, 9.137, 18.398], [5.292, 6.569, 16.058], [10.327, 10.248, 22.303], [5.078, 9.129, 22.015], [6.86, 2.482, 19.608], [5.016, 6.571, 19.751], [5.077, 6.407, 21.816], [5.078, 3.878, 22.006], [6.826, 3.558, 23.825], [3.389, 2.529, 19.972], [8.577, 9.133, 22.01], [5.145, 1.435, 19.735], [6.827, 4.996, 22.296], [10.33, 6.364, 23.768], [10.325, 1.114, 23.78], [4.396, 0.958, 15.839], [1.577, 9.128, 22.011], [10.354, 5.157, 20.066], [9.602, 3.63, 16.468], [1.577, 7.655, 23.4], [3.339, 10.498, 20.133], [0.11, 4.001, 18.264], [8.578, 3.883, 22.014], [8.293, 5.485, 15.521], [8.166, 8.083, 18.669], [4.407, 3.313, 13.619], [5.994, 0.012, 14.77], [5.085, 1.157, 21.819], [8.578, 6.41, 21.813], [3.324, 8.804, 23.83], [6.757, 10.447, 20.068], [10.353, 7.682, 19.872], [3.176, 7.732, 19.814], [3.362, 3.865, 18.437], [1.578, 2.409, 23.404], [8.618, 6.382, 19.602], [5.077, 7.657, 23.402], [2.803, 6.931, 13.099], [1.44, 7.711, 17.85], [10.33, 4.994, 22.296], [3.328, 6.361, 23.772], [1.582, 6.405, 21.814], [10.326, 8.805, 23.827], [3.327, 10.242, 22.302], [10.217, 9.202, 18.54], [6.827, 6.364, 23.771], [6.828, 8.806, 23.828], [8.579, 1.162, 21.819], [1.608, 1.278, 19.66], [1.579, 3.876, 22.01], [10.358, 5.826, 16.759], [3.329, 3.555, 23.827], [3.328, 4.994, 22.297], [8.577, 7.66, 23.398], [5.079, 2.41, 23.401], [3.33, 1.113, 23.771], [6.885, 9.516, 18.036], [1.574, 1.155, 21.822], [6.808, 5.692, 20.181], [6.122, 8.793, 16.208], [6.828, 10.248, 22.304], [8.478, 1.375, 19.801], [10.378, 0.038, 20.23], [3.397, 5.207, 20.166], [8.578, 2.41, 23.405], [7.056, 0.538, 16.492], [10.133, 2.49, 19.497], [6.832, 1.115, 23.779], [8.575, 3.91, 13.266], [5.418, 8.27, 18.838], [1.555, 6.548, 19.691], [9.072, 5.106, 16.6], [6.303, 4.248, 14.506], [3.818, 4.645, 16.26], [8.272, 2.106, 16.359], [4.735, 2.417, 17.78], [8.592, 5.099, 18.016], [10.176, 3.182, 11.731], [8.724, 0.1, 18.271], [4.934, 5.358, 18.104], [1.7, 2.655, 18.066], [4.658, 1.228, 17.076], [1.555, 10.276, 18.275], [9.934, 8.543, 16.649], [8.885, 3.52, 11.991], [5.696, 3.095, 14.062], [5.053, 7.921, 16.286], [3.337, 5.499, 14.389], [4.715, 5.544, 16.75], [1.78, 5.14, 18.269]]}, "structure_after_r2SCAN": {"cell_angstrom": [10.5, 10.5, 29.0], "elements": "O O O O O O Si Si O Si Si O Si Si O O O Si O O O O O Si O Si O O O O O O Si O O Si Si Si O Si O O O O Si O O O Si O O Si Si Si O Si O O O Si O Si O O O Si O O O Si O O O Hf O Hf O O Hf O O O O O Hf Hf O O O O O O Hf O Hf O O O O Hf O O O O O O Hf Hf Hf Hf O O Hf O O O Hf Hf O O O Hf O O O Hf Hf Hf O Hf O O O Hf Hf O O Hf O O O O O Hf B O O Hg O O O O O O B O O B B B Hg B O", "tags": "0100101101011100000011111000011001011101100101010000111000100011111111112112211222121222121121121111222111121211222221222121222221211211121121111111111111111111111", "positions_angstrom": [[6.141, 8.973, 7.466], [3.989, 2.327, 11.185], [9.391, 1.949, 9.225], [10.166, 5.298, 6.419], [0.819, 7.674, 10.036], [6.963, 2.756, 8.578], [8.335, 3.204, 9.363], [1.636, 7.731, 13.686], [1.742, 6.793, 5.647], [4.637, 8.98, 10.667], [8.683, 5.002, 7.026], [8.561, 0.235, 11.25], [7.765, 4.973, 14.145], [3.368, 9.848, 13.217], [5.403, 3.307, 6.62], [3.148, 7.397, 7.824], [1.824, 9.548, 8.148], [3.17, 6.574, 6.42], [3.683, 3.306, 8.598], [4.172, 9.455, 9.215], [5.933, 9.815, 11.18], [5.008, 0.099, 18.13], [9.295, 6.177, 11.116], [3.463, 3.478, 10.163], [4.817, 7.38, 10.452], [0.199, 6.823, 6.17], [8.494, 9.266, 6.742], [4.538, 7.1, 5.691], [6.724, 8.22, 5.17], [4.177, 4.847, 10.704], [2.136, 3.35, 12.832], [7.877, 6.436, 6.804], [0.592, 8.653, 8.736], [1.853, 3.434, 10.255], [10.077, 9.801, 9.219], [9.018, 0.408, 9.7], [0.286, 6.798, 11.293], [7.426, 9.699, 11.848], [7.638, 0.006, 8.98], [7.817, 6.615, 11.608], [3.429, 9.322, 11.684], [3.407, 5.007, 6.671], [8.854, 4.558, 8.599], [1.152, 5.472, 11.586], [5.357, 8.448, 6.108], [7.545, 6.248, 13.175], [4.016, 9.436, 6.45], [4.681, 9.401, 14.003], [8.147, 7.855, 5.96], [7.968, 3.675, 6.34], [6.979, 1.038, 6.632], [7.304, 10.127, 7.453], [3.468, 2.406, 12.724], [5.261, 5.883, 10.065], [7.399, 9.903, 13.43], [4.506, 4.257, 7.587], [0.11, 7.644, 7.572], [5.345, 5.358, 8.5], [7.843, 8.197, 11.424], [3.329, 9.028, 7.899], [9.567, 7.525, 5.192], [6.842, 2.643, 6.968], [8.045, 3.432, 10.96], [1.262, 7.145, 15.156], [3.201, 0.954, 13.276], [0.579, 7.27, 16.583], [6.399, 1.875, 14.157], [3.936, 8.288, 16.736], [6.752, 5.814, 10.688], [1.16, 3.878, 11.631], [0.376, 7.661, 12.664], [2.008, 9.285, 13.881], [10.439, 3.487, 23.916], [3.423, 9.067, 18.478], [5.378, 6.519, 16.115], [10.437, 10.178, 22.39], [5.188, 9.06, 22.103], [6.965, 2.407, 19.736], [5.118, 6.506, 19.831], [5.187, 6.338, 21.904], [5.188, 3.808, 22.094], [6.935, 3.488, 23.913], [3.496, 2.464, 20.066], [8.687, 9.063, 22.098], [5.251, 1.367, 19.828], [6.937, 4.926, 22.384], [10.44, 6.294, 23.856], [10.435, 1.044, 23.867], [4.532, 0.928, 15.914], [1.686, 9.058, 22.099], [10.453, 5.08, 20.137], [9.719, 3.579, 16.528], [1.686, 7.586, 23.487], [3.459, 10.424, 20.223], [0.208, 3.925, 18.332], [8.688, 3.813, 22.102], [8.42, 5.428, 15.55], [8.27, 8.015, 18.758], [4.512, 3.245, 13.638], [6.117, -0.025, 14.825], [5.195, 1.087, 21.906], [8.687, 6.34, 21.901], [3.434, 8.734, 23.918], [6.872, 10.375, 20.154], [10.464, 7.598, 19.942], [3.28, 7.658, 19.895], [3.467, 3.793, 18.52], [1.687, 2.339, 23.492], [8.714, 6.301, 19.665], [5.187, 7.587, 23.49], [2.898, 6.868, 13.16], [1.557, 7.624, 17.913], [10.44, 4.924, 22.384], [3.438, 6.291, 23.86], [1.692, 6.335, 21.902], [10.436, 8.735, 23.914], [3.437, 10.172, 22.389], [10.32, 9.124, 18.622], [6.937, 6.294, 23.858], [6.938, 8.736, 23.916], [8.688, 1.092, 21.906], [1.715, 1.208, 19.742], [1.689, 3.806, 22.098], [10.454, 5.782, 16.853], [3.439, 3.485, 23.915], [3.438, 4.924, 22.385], [8.686, 7.59, 23.486], [5.189, 2.34, 23.488], [3.44, 1.043, 23.859], [6.994, 9.452, 18.101], [1.683, 1.086, 21.909], [6.911, 5.628, 20.264], [6.236, 8.737, 16.274], [6.938, 10.178, 22.391], [8.586, 1.299, 19.887], [10.483, -0.04, 20.318], [3.508, 5.134, 20.252], [8.688, 2.34, 23.493], [7.176, 0.498, 16.572], [10.237, 2.417, 19.578], [6.942, 1.045, 23.867], [8.624, 3.902, 13.27], [5.523, 8.208, 18.926], [1.664, 6.469, 19.762], [9.178, 5.052, 16.65], [6.378, 4.237, 14.54], [3.922, 4.582, 16.306], [8.387, 2.068, 16.44], [4.852, 2.365, 17.876], [8.676, 5.035, 18.07], [10.238, 3.174, 11.759], [8.833, 0.03, 18.355], [4.993, 5.331, 18.167], [1.809, 2.578, 18.166], [4.791, 1.181, 17.154], [1.665, 10.203, 18.377], [10.049, 8.492, 16.728], [8.942, 3.515, 11.997], [5.797, 3.061, 14.109], [5.161, 7.87, 16.344], [3.424, 5.417, 14.432], [4.796, 5.494, 16.802], [1.881, 5.057, 18.345]]}, "run_times": ["melt and quench of 2 cells with the learned potential PET-MAD, 64 runs (163 atoms): 2,008 to 6,392 s each on 4 vCPUs (AMD EPYC, Intel Xeon).", "r²SCAN relaxation, 120 runs (163 atoms): 135 to 1,587 s each on 16 vCPUs (AMD EPYC, Intel Xeon).", "HSE06 single point, 3 runs (163 atoms): 745 to 1,022 s each on 16 vCPUs (Intel Xeon)."]}